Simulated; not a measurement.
{"formula": "NaLiPb2Br6", "space_group": "R3", "property": "Bader charges", "method": {"name": "r²SCAN+rVV10, with Bader's analysis of the density", "program": "our DFT code", "known_error": "In our tests on over 100 crystals, our DFT code's and VASP's mean charges of an element differed by 0.01 e in the median, and by about 0.3 e at most, in perchlorates, where our DFT code's match a calculation with all the electrons."}, "notes": ["A Bader charge is not an oxidation state: in a salt it's usually smaller, and in an alloy it also counts how the atoms share the space.", "Our own script averages the atoms' charges, and gives any maximum of the density on a bond between two like atoms of a non-metal or metalloid to those atoms.", "The values leave out spin–orbit coupling.", "The remaining notes are on the crystal's structure and ground state.", "Without spin–orbit coupling, the gap in r²SCAN+rVV10 of a halide of Tl or Pb is typically about 10% too narrow.", "With spin–orbit coupling a gap in r²SCAN+rVV10 is usually too narrow, so it needn't be nearer the real one than the gap without."], "values": {"mean_charges_e": {"Na": 0.87, "Li": 0.91, "Pb": 1.22, "Br": -0.7}, "mean_basin_volumes_Å3": {"Na": 9.2, "Li": 4.0, "Pb": 26.2, "Br": 39.6}}, "structure": {"cell": {"a": 7.374, "c": 19.492}, "sites": [["Na", "3a", 0, 0, 0], ["Li", "3a", 0, 0, 0.4992], ["Pb", "3a", 0, 0, 0.3018], ["Pb", "3a", 0, 0, 0.8038], ["Br", "9b", 0.0465, 0.3336, 0.5712], ["Br", "9b", 0.0549, 0.6986, 0.0748]], "relaxed_in": "r²SCAN+rVV10", "starting_structure": "a calculated one from the Alexandria database"}, "ground_state": {"method": "r²SCAN+rVV10", "program": "our DFT code", "energy_above_hull_meV_per_atom": 31, "magnetic_order": "none"}, "run_times": {"this_property": ["Our DFT code, r²SCAN+rVV10 single point with Bader charges (10 atoms, 5×5×5 k-mesh): 35 s on 4 vCPUs (Intel Xeon)."]}}